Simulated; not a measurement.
{"material": "amorphous Ta₀.₆Hf₀.₄O₂.₃ on monolayer WS₂", "family": "amorphous insulators on monolayer channels", "design": {"channel": "WS2", "host": "Ta", "guest": "Hf", "share": 0.4, "nitrogen": 0}, "what": "one periodic stack of amorphous Ta₀.₆Hf₀.₄O₂.₃ and monolayer WS₂, with two interfaces", "formula": "Hf13Ta20W12H8O80S24", "method": "A stack is periodic, with one perfect trigonal prismatic sheet of 12 formula units between the two faces of a film of the insulator. The film was melted and quenched alone by the learned potential PET-MAD, with every mass set to 25 u, and four hydrogens on each face, which extra anions balance (two H₂O in an oxide). Restraints kept it within 21 Å, the anions apart, and each hydrogen on an anion near its face. That potential, with D3's dispersion, laid the sheet on the film and set the stack's height. Then r²SCAN+rVV10 relaxed its atoms for up to about eight steps at Γ, and r²SCAN at one other k-point lined up the sheet and the film's middle by the potentials at their atoms. The insulator's edges are medians over 6 cells of the glass alone, which PET-MAD quenched and r²SCAN relaxed. They are from PBE0 with 1/ε∞ of exact exchange, in one snapshot of PET-MAD's zero-point and 300 K vibrations. The sheet is cut from the 2H crystal, as r²SCAN+rVV10 relaxes that. Its edges are the free sheet's in HSE06, each moved as spin–orbit coupling moves r²SCAN's. The code is our DFT code, but for the crystal, the spin–orbit shifts and the glass's ε∞, which are VASP's.", "check_against_measurements": {"summary": "This method failed its check, against 20 barriers for holes by photoemission on MoS₂ and WS₂ of one or more layers. A change of insulator was 1.31 eV off (root mean square), where 0.5 was allowed and predicting no change gives 1.28. The values were 1.0 eV off, and the worst, one each of TiO₂ and ZnO, 2.5 eV. Three changes of channel on silica were 0.95 eV off, against 0.57. Six conduction edges by internal photoemission were from 0.4 eV too low to 1.4 eV too high. These figures are from before hydrogen was tethered to the anions in the melt. The channel's gap, which the barrier for electrons subtracts, is unchecked, as are the density, the permittivity and the bonds.", "properties": {}}, "caveats": ["The barriers rest on the dipoles of the film's faces, which the potential and the assumed amount of hydrogen set, and the standard errors leave that out. The potential feels no long-range field, and nothing keeps a film unpolarised. So a stack's barriers are for the film's middle, between faces whose own can differ by 2 eV. An insulator that is grown on a sheet may meet it quite differently, and its screening of the sheet's gap isn't included.", "A stack has a gap if r²SCAN gives it over 0.3 eV at its one k-point. The others are averaged in, and the mean is unsound if they are the majority.", "By our own rule, a cell is partly crystallised if its cations' strongest Bragg peak is over half a perfect crystal's. Glassy ones have 0.15 to 0.4 of it, and some lie between.", "The hybrid's gaps of these glasses can miss those of real films by about 2 eV either way. Silica's is 9.9 eV against a measured 8.9 (Afanas'ev and Stesmans, 2000).", "The quick quench leaves defects in some films, such as molecules of water, or silicon with under four anions."], "this_stack": {"electron_barrier_ev": 1.653, "hole_barrier_ev": 1.89, "r2scan_gap_at_one_k_point_ev": 2.488}, "mean_of_all_stacks": {"electron_barrier_ev": 1.111, "hole_barrier_ev": 2.431, "percent_with_a_gap": 100.0}, "partly_crystallised": false, "strongest_bragg_peak_of_the_cations": 0.442, "closest_pair_across_without_hydrogen": {"atoms": "S–O", "angstrom": 3.02}, "hydrogens_on_no_anion": 0, "oxygens_with_two_or_more_hydrogens": 0, "quench_ps": 14.1, "structure_from_learned_potential": {"lattice_angstrom": [[10.97, 0.0, 0.0], [-5.485, 9.5, 0.0], [0.0, 0.0, 26.299]], "sites_fractional": [["W", 0.1657, 0.6551, 0.0685], ["S", 0.8304, 0.3196, 0.01], ["S", 0.8322, 0.3228, 0.1287], ["W", 0.3315, 0.9876, 0.0698], ["S", 0.9978, 0.6549, 0.0093], ["S", 0.9997, 0.6544, 0.1273], ["W", 0.1648, 0.1546, 0.0699], ["S", 0.8314, 0.822, 0.0102], ["S", 0.8314, 0.8203, 0.1289], ["W", 0.3313, 0.4875, 0.0691], ["S", 0.9976, 0.1533, 0.0109], ["S", 0.9983, 0.156, 0.1291], ["W", 0.4963, 0.82, 0.0701], ["S", 0.1645, 0.4868, 0.0096], ["S", 0.1649, 0.4887, 0.128], ["W", 0.4968, 0.3201, 0.0691], ["S", 0.1648, 0.9881, 0.0104], ["S", 0.1634, 0.9869, 0.1292], ["W", 0.6649, 0.6549, 0.0692], ["S", 0.3304, 0.3205, 0.0099], ["S", 0.3316, 0.3222, 0.1288], ["W", 0.8322, 0.9875, 0.0704], ["S", 0.4981, 0.6548, 0.01], ["S", 0.4981, 0.6536, 0.1288], ["W", 0.6643, 0.1552, 0.0702], ["S", 0.3327, 0.8225, 0.0099], ["S", 0.3299, 0.8204, 0.1291], ["W", 0.8319, 0.4876, 0.0687], ["S", 0.4984, 0.1538, 0.0102], ["S", 0.4977, 0.155, 0.1291], ["W", 0.9978, 0.8208, 0.0693], ["S", 0.6644, 0.4877, 0.0097], ["S", 0.6643, 0.4873, 0.1275], ["W", 0.9979, 0.3213, 0.0692], ["S", 0.6642, 0.987, 0.0125], ["S", 0.6647, 0.9879, 0.1295], ["O", 0.5488, 0.2663, 0.5516], ["O", 0.8217, 0.7392, 0.4224], ["Ta", 0.2661, 0.4989, 0.5759], ["O", 0.8859, 0.4619, 0.4999], ["Hf", 0.0806, 0.4523, 0.3586], ["O", 0.7401, 0.7317, 0.7189], ["Ta", 0.7836, 0.3958, 0.7906], ["O", 0.0017, 0.9555, 0.5359], ["Ta", 0.1258, 0.1493, 0.519], ["Ta", 0.9595, 0.7786, 0.5584], ["O", 0.9719, 0.0907, 0.6206], ["Ta", 0.2137, 0.2147, 0.3968], ["O", 0.177, 0.183, 0.7055], ["Ta", 0.7037, 0.2201, 0.4071], ["O", 0.7512, 0.1988, 0.4747], ["O", 0.8547, 0.6332, 0.2189], ["O", 0.8999, 0.7969, 0.6241], ["O", 0.3061, 0.6712, 0.5379], ["Ta", 0.9, 0.2946, 0.5211], ["O", 0.1017, 0.7697, 0.2639], ["O", 0.2384, 0.6912, 0.6872], ["O", 0.2503, 0.6321, 0.3297], ["Ta", 0.832, 0.1495, 0.8613], ["O", 0.0325, 0.8508, 0.7037], ["O", 0.5027, 0.1141, 0.4477], ["Ta", 0.4727, 0.8431, 0.5803], ["O", 0.884, 0.2958, 0.3825], ["O", 0.4039, 0.6734, 0.6221], ["O", 0.5636, 0.8178, 0.3217], ["Ta", 0.9758, 0.896, 0.3861], ["O", 0.6391, 0.0242, 0.3909], ["O", 0.571, 0.1534, 0.646], ["O", 0.0956, 0.4558, 0.5321], ["O", 0.3779, 0.8916, 0.3734], ["Ta", 0.0441, 0.024, 0.6713], ["O", 0.4948, 0.7549, 0.7451], ["O", 0.4774, 0.5148, 0.8889], ["O", 0.5824, 0.1937, 0.3432], ["O", 0.6972, 0.4666, 0.8366], ["O", 0.6522, 0.0151, 0.7131], ["O", 0.7725, 0.6287, 0.5412], ["O", 0.2014, 0.3704, 0.3859], ["O", 0.2709, 0.2695, 0.4692], ["O", 0.4807, 0.2404, 0.7297], ["Hf", 0.3973, 0.1253, 0.6004], ["O", 0.3798, 0.9113, 0.2803], ["O", 0.0346, 0.3117, 0.303], ["O", 0.7044, 0.5309, 0.6378], ["Ta", 0.5645, 0.3712, 0.3437], ["Hf", 0.5825, 0.459, 0.576], ["O", 0.8614, 0.761, 0.3227], ["O", 0.7001, 0.4016, 0.4085], ["O", 0.4231, 0.3183, 0.2927], ["Hf", 0.8065, 0.1048, 0.6503], ["O", 0.6727, 0.7351, 0.8155], ["O", 0.5749, 0.5421, 0.3626], ["O", 0.4615, 0.5251, 0.6798], ["Hf", 0.7051, 0.8777, 0.7521], ["O", 0.4415, 0.5108, 0.5609], ["Ta", 0.3727, 0.6261, 0.6989], ["O", 0.2221, 0.4769, 0.7333], ["O", 0.0915, 0.0916, 0.3439], ["O", 0.192, 0.0117, 0.6301], ["Hf", 0.9148, 0.1091, 0.306], ["O", 0.4008, 0.2539, 0.3937], ["O", 0.9448, 0.0341, 0.2436], ["O", 0.5425, 0.9251, 0.5174], ["O", 0.8347, 0.9487, 0.3661], ["O", 0.4245, 0.3022, 0.6315], ["O", 0.7247, 0.0838, 0.2875], ["O", 0.5308, 0.7617, 0.4287], ["O", 0.9924, 0.4857, 0.7722], ["Ta", 0.5776, 0.5463, 0.8272], ["O", 0.9884, 0.6127, 0.6706], ["Ta", 0.5299, 0.1006, 0.7128], ["O", 0.8769, 0.002, 0.7066], ["O", 0.1138, 0.8509, 0.3665], ["Hf", 0.7871, 0.5595, 0.4673], ["Ta", 0.2292, 0.7877, 0.3266], ["O", 0.0051, 0.5876, 0.3321], ["Ta", 0.8327, 0.6554, 0.6841], ["Hf", 0.3802, 0.3325, 0.7069], ["O", 0.2911, 0.1078, 0.5312], ["O", 0.864, 0.3281, 0.8477], ["Ta", 0.5509, 0.9819, 0.3207], ["Hf", 0.4471, 0.2387, 0.4812], ["O", 0.6661, 0.2136, 0.7742], ["Ta", 0.1276, 0.6374, 0.4931], ["O", 0.081, 0.0384, 0.4375], ["O", 0.4498, 0.4441, 0.779], ["O", 0.674, 0.0573, 0.9024], ["O", 0.584, 0.4474, 0.4888], ["Hf", 0.0526, 0.4749, 0.6937], ["O", 0.9997, 0.7184, 0.488], ["Hf", 0.6436, 0.75, 0.376], ["O", 0.7817, 0.5067, 0.7378], ["O", 0.1931, 0.2909, 0.5661], ["O", 0.3472, 0.9575, 0.7066], ["Ta", 0.8934, 0.6334, 0.2899], ["O", 0.2705, 0.8107, 0.4693], ["O", 0.6419, 0.9336, 0.6143], ["O", 0.3634, 0.917, 0.6045], ["O", 0.9975, 0.1785, 0.8924], ["O", 0.1072, 0.5494, 0.4321], ["O", 0.7972, 0.0332, 0.8078], ["O", 0.726, 0.4619, 0.2997], ["O", 0.1613, 0.4525, 0.6354], ["Hf", 0.4695, 0.903, 0.4464], ["O", 0.9876, 0.192, 0.4956], ["Hf", 0.1738, 0.8177, 0.6591], ["O", 0.0987, 0.7406, 0.581], ["O", 0.8312, 0.2246, 0.5831], ["O", 0.8896, 0.2879, 0.6872], ["H", 0.3832, 0.3736, 0.281], ["H", 0.1337, 0.8166, 0.2316], ["H", 0.7683, 0.5632, 0.2031], ["H", 0.0324, 0.0476, 0.2307], ["H", 0.4969, 0.5707, 0.9194], ["H", 0.0491, 0.4658, 0.795], ["H", 0.6558, 0.0297, 0.9381], ["H", 0.0311, 0.1268, 0.9115]]}, "structure_after_r2scan": {"lattice_angstrom": [[10.97, 0.0, 0.0], [-5.485, 9.5, 0.0], [0.0, 0.0, 26.299]], "sites_fractional": [["W", 0.1833, 0.64, 0.0648], ["S", 0.8493, 0.3068, 0.0055], ["S", 0.85, 0.3071, 0.1251], ["W", 0.3498, 0.9735, 0.0655], ["S", 0.0163, 0.64, 0.0053], ["S", 0.0177, 0.6401, 0.1244], ["W", 0.1831, 0.1402, 0.0655], ["S", 0.8498, 0.807, 0.0054], ["S", 0.85, 0.8077, 0.1249], ["W", 0.3492, 0.4729, 0.0653], ["S", 0.0168, 0.14, 0.0057], ["S", 0.0161, 0.1402, 0.1248], ["W", 0.5163, 0.8076, 0.0657], ["S", 0.183, 0.4729, 0.0053], ["S", 0.1827, 0.4734, 0.1248], ["W", 0.5157, 0.3065, 0.0653], ["S", 0.1833, 0.9736, 0.0058], ["S", 0.1826, 0.9728, 0.1252], ["W", 0.6836, 0.6408, 0.0652], ["S", 0.3494, 0.3064, 0.0056], ["S", 0.3495, 0.3069, 0.1252], ["W", 0.8495, 0.9735, 0.0652], ["S", 0.5164, 0.6411, 0.0062], ["S", 0.5164, 0.6401, 0.125], ["W", 0.6831, 0.1406, 0.0654], ["S", 0.3504, 0.8076, 0.0056], ["S", 0.349, 0.8064, 0.1251], ["W", 0.8501, 0.4734, 0.0651], ["S", 0.5161, 0.1403, 0.0058], ["S", 0.5163, 0.1402, 0.1252], ["W", 0.0161, 0.8065, 0.0652], ["S", 0.6827, 0.4734, 0.0056], ["S", 0.6827, 0.4731, 0.1245], ["W", 0.0161, 0.3068, 0.0651], ["S", 0.6825, 0.9737, 0.0057], ["S", 0.6835, 0.974, 0.1252], ["O", 0.5488, 0.2669, 0.5524], ["O", 0.8242, 0.7482, 0.4248], ["Ta", 0.2699, 0.5062, 0.5814], ["O", 0.8844, 0.469, 0.505], ["Hf", 0.0845, 0.4604, 0.3605], ["O", 0.7267, 0.7434, 0.7086], ["Ta", 0.7355, 0.3816, 0.7862], ["O", 0.9993, 0.9629, 0.5366], ["Ta", 0.131, 0.1582, 0.5233], ["Ta", 0.961, 0.7863, 0.5574], ["O", 0.9819, 0.0985, 0.6234], ["Ta", 0.2178, 0.2259, 0.4009], ["O", 0.1974, 0.1863, 0.7095], ["Ta", 0.7097, 0.2268, 0.4076], ["O", 0.7617, 0.2076, 0.4744], ["O", 0.8644, 0.642, 0.2194], ["O", 0.9114, 0.8038, 0.6242], ["O", 0.315, 0.676, 0.5406], ["Ta", 0.906, 0.3043, 0.5228], ["O", 0.1061, 0.7821, 0.2672], ["O", 0.2368, 0.7085, 0.6902], ["O", 0.2549, 0.642, 0.3349], ["Ta", 0.7369, 0.1366, 0.8497], ["O", 0.0298, 0.8547, 0.7057], ["O", 0.5096, 0.1216, 0.4492], ["Ta", 0.4754, 0.846, 0.5823], ["O", 0.887, 0.288, 0.3797], ["O", 0.4021, 0.6788, 0.6269], ["O", 0.5654, 0.8221, 0.3235], ["Ta", 0.9796, 0.9063, 0.3888], ["O", 0.6412, 0.0298, 0.3924], ["O", 0.5816, 0.1586, 0.6457], ["O", 0.0996, 0.4656, 0.5374], ["O", 0.3816, 0.9034, 0.3755], ["Ta", 0.051, 0.0323, 0.6758], ["O", 0.4834, 0.7504, 0.7476], ["O", 0.4576, 0.5259, 0.889], ["O", 0.5856, 0.2028, 0.3452], ["O", 0.6577, 0.4489, 0.836], ["O", 0.6454, 0.0055, 0.7095], ["O", 0.7738, 0.6381, 0.5412], ["O", 0.2045, 0.3811, 0.3901], ["O", 0.2753, 0.2778, 0.4731], ["O", 0.557, 0.2904, 0.7358], ["Hf", 0.4008, 0.1247, 0.602], ["O", 0.3828, 0.9153, 0.2824], ["O", 0.051, 0.3291, 0.3032], ["O", 0.7039, 0.5347, 0.6382], ["Ta", 0.5676, 0.3782, 0.3449], ["Hf", 0.5881, 0.4629, 0.5757], ["O", 0.8631, 0.767, 0.3253], ["O", 0.7107, 0.4096, 0.4096], ["O", 0.4269, 0.3241, 0.2943], ["Hf", 0.8102, 0.1048, 0.6493], ["O", 0.6679, 0.7267, 0.8103], ["O", 0.5822, 0.5501, 0.3653], ["O", 0.4258, 0.5059, 0.6825], ["Hf", 0.6976, 0.8763, 0.7516], ["O", 0.4465, 0.5163, 0.5667], ["Ta", 0.3521, 0.6226, 0.7032], ["O", 0.1964, 0.4897, 0.7404], ["O", 0.0941, 0.1036, 0.3483], ["O", 0.1929, 0.0157, 0.6307], ["Hf", 0.9197, 0.128, 0.3115], ["O", 0.4055, 0.2649, 0.3966], ["O", 0.9416, 0.0432, 0.2502], ["O", 0.538, 0.9368, 0.5201], ["O", 0.8368, 0.9564, 0.3688], ["O", 0.4373, 0.3014, 0.6351], ["O", 0.7282, 0.0952, 0.2908], ["O", 0.5378, 0.7711, 0.4314], ["O", 0.9461, 0.4664, 0.7703], ["Ta", 0.555, 0.544, 0.8278], ["O", 0.982, 0.6153, 0.669], ["Ta", 0.5431, 0.106, 0.7127], ["O", 0.8842, 0.0134, 0.7101], ["O", 0.1163, 0.859, 0.3691], ["Hf", 0.7902, 0.5656, 0.4678], ["Ta", 0.2316, 0.7964, 0.3294], ["O", 0.0076, 0.5945, 0.3337], ["Ta", 0.8283, 0.6624, 0.685], ["Hf", 0.4005, 0.3323, 0.7087], ["O", 0.2922, 0.1114, 0.5334], ["O", 0.8139, 0.3348, 0.8464], ["Ta", 0.5539, 0.9862, 0.3226], ["Hf", 0.4491, 0.242, 0.4826], ["O", 0.6514, 0.1723, 0.7835], ["Ta", 0.1294, 0.6431, 0.4966], ["O", 0.0857, 0.0465, 0.4406], ["O", 0.4296, 0.4354, 0.7794], ["O", 0.5641, 0.0455, 0.8853], ["O", 0.5874, 0.4504, 0.49], ["Hf", 0.0346, 0.4744, 0.6961], ["O", 0.0022, 0.7246, 0.4878], ["Hf", 0.6491, 0.758, 0.3783], ["O", 0.7776, 0.5389, 0.7432], ["O", 0.1982, 0.2993, 0.5709], ["O", 0.3543, 0.9927, 0.7074], ["Ta", 0.8969, 0.6422, 0.2914], ["O", 0.2729, 0.8103, 0.4702], ["O", 0.6506, 0.9333, 0.6128], ["O", 0.3661, 0.9182, 0.6085], ["O", 0.8686, 0.1516, 0.9005], ["O", 0.0983, 0.5457, 0.4365], ["O", 0.7672, 0.0154, 0.8104], ["O", 0.7277, 0.4715, 0.3004], ["O", 0.1592, 0.464, 0.6403], ["Hf", 0.4735, 0.9101, 0.4482], ["O", 0.9996, 0.2074, 0.4972], ["Hf", 0.1638, 0.8181, 0.6566], ["O", 0.1015, 0.7436, 0.5787], ["O", 0.8357, 0.2258, 0.5836], ["O", 0.8745, 0.2853, 0.6873], ["H", 0.3768, 0.368, 0.2809], ["H", 0.138, 0.8417, 0.2376], ["H", 0.7722, 0.5757, 0.2064], ["H", 0.0259, 0.0669, 0.2319], ["H", 0.4759, 0.5867, 0.9179], ["H", 0.9965, 0.4497, 0.797], ["H", 0.5367, 0.9792, 0.9128], ["H", 0.9265, 0.109, 0.8982]]}, "definitions": "The barrier for holes is the channel's valence edge less the insulator's, and that for electrons is the insulator's conduction edge less the channel's. By our own rule, the glass's valence edge passes over one filled level for every 20 anions, which in oxides usually puts it 0.2 to 0.7 eV under the highest, and with nitrogen can put it further. Its conduction edge passes over up to as many empty levels that are spread over fewer than ten atoms.", "run_times": ["r²SCAN and HSE06 on the channel in our DFT code, 2 runs (3 to 12 atoms): 22 to 28 s each on 16 vCPUs (AMD EPYC, Intel Xeon).", "melt, quench and vibrations of the glass with PET-MAD, 6 runs (99 atoms): 2,014 to 2,420 s each on 4 vCPUs (AMD EPYC).", "r²SCAN relaxation of the glass in our DFT code, 6 runs (99 atoms): 110 to 450 s each on 16 vCPUs (AMD EPYC, Intel Xeon).", "levels of the glass in our DFT code, once with HSE06 and twice with dielectric-dependent PBE0, 6 runs (99 atoms): 310 to 580 s each on 16 vCPUs (AMD EPYC, Intel Xeon).", "melt and quench of the film with PET-MAD, 16 runs (121 atoms): 1,759 to 2,041 s each on 4 vCPUs (AMD EPYC).", "relaxation of the sheet on the film with PET-MAD and D3, 16 runs (157 atoms): 430 to 992 s each on 4 vCPUs (AMD EPYC).", "r²SCAN+rVV10 relaxation of the stack in our DFT code, 16 runs (157 atoms): 80 to 158 s each on 16 vCPUs (AMD EPYC, Intel Xeon)."]}